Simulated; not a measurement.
{"material": "amorphous InGaZnO₄", "defect": "Se in place of Ga", "method": "These results are calculated by density functional theory, in the hybrid HSE06 unless a key names another functional. The film is modelled by 6 periodic cells, with no surface, which were chosen from 8 for a low energy and a wide gap. First the learned potential PET-MAD-S 1.6 quenched them from the melt at about 60 K/ps, with springs to keep hot anions from pairing. r²SCAN then aged each by keeping whichever of over 100 local disturbances lowered it, and r²SCAN+rVV10 relaxed it to zero stress. Plain r²SCAN then relaxed its atoms once more. Each site is a random Ga atom of a cell. The film only relaxes about the defect, and isn't melted or annealed with it, so an impurity that was there during growth may be bonded otherwise. Our plane-wave PAW DFT code relaxed each charge at fixed volume and spin, first in r²SCAN (500 eV) from distorted starts and from the neighbouring charges' structures, and then in HSE06 (450 eV) from the best of those, at the k-point (¼, ¼, ¼), with Γ too for the band edges. Spin–orbit coupling and zero-point motion are left out. Charged cells have Kumagai and Oba's correction, and vertical levels that of Gake et al., both in our own code, with the film's dielectric constants from perturbation theory in r²SCAN, at Γ in one to three of its cells.", "known_error": "In our tests, mostly on vacancies, H and main-group guests in oxides and nitrides, a site's thermodynamic level in HSE06 moved by 0.05 eV in VASP at the same structures (root mean square), by 0.2 in a cell four times as large, and by 0.2 with 60% more starts, which moved a mean of six sites by 0.1. Most hardly moved, and a few by 1 eV or more. Those starts moved HSE06's vertical levels by 0.4 eV, and formation energies in both HSE06 and r²SCAN by 0.2, apart from two sites in Si₃N₄. Where we compared them, HSE06's gaps of such cells lay from about 1.5 eV under measured ones (SiO₂ and AlN) to about 1 over (Nb₂O₅), so whether a level near an edge is in a real film's gap isn't settled.", "check_against_measurements": "In HSE06, eleven vertical levels in amorphous oxides were 0.9 eV from measured absorption, photoemission and detrapping energies (root mean square), which misses our bar of 0.6, though an absorption also has the attraction that these leave out. The error in a change was 1.2 eV, against 2.1 for predicting none. HSE06's thermodynamic levels in two silicate glasses failed against redox potentials in melts: under 80% of pairs were in order, and changes were worse than predicting none. A melt compensates each charge and these cells don't, and the errors follow the defect's charge, by about 1 eV for each unit.", "definitions": "A level is the Fermi level at which two relaxed charges are equal in energy, whatever barrier lies between them. A vertical level keeps the atoms of its first charge, and has no attraction between electron and hole. Each method's edges are its own highest filled and lowest empty levels of the same cell with nothing added. They can be tail states, and they and the film's own traps can lie on the miscoordinated atoms that a fast quench leaves. U is the level at which a charge gains an electron less that at which it loses one. It is given only at sites where every carrier is on or beside the defect, and the spin on the Se changes in both steps with no bond between anions made or broken, so its mean needn't be the difference of the mean levels. A carrier counts as spread if under about half of it lies in a sphere of 15 atoms' volume. So small a cell can't hold a shallow, hydrogen-like state. A state with no unpaired electron is spin-restricted. Each method has its own state of each charge, which is the lowest that it found, except that one with a spread carrier has to be 0.7 eV lower to count, and one with a carrier trapped elsewhere 0.5 eV. Charges that weren't tried can be lower, as the film itself can trap further carriers. A bond is any contact within 0.45 Å of the covalent radii's sum that no third atom bridges at over 80°. Formation energies have the Fermi level at the method's own valence edge, and exchange atoms with trigonal Se and α-Ga. They leave out what the glass itself gained, where undoing the defect shows a gain. If the Se held all the change, its formal valence would be the charge plus 3. An atom's spin or share is that in its Voronoi cell.", "charges_tried": ["+3", "+2", "+1", "0"], "site": "3 of 6", "place_angstrom": [3.21, 8.13, 0.65], "bonds_of_the_Ga_that_was_there_in_r2scan": "O at 1.82, O at 1.83, O at 1.83, O at 1.87 Å", "the_host_cells_atoms_by_number_of_bonds_in_r2scan": {"Ga": {"4": 9, "5": 6}, "In": {"5": 5, "6": 10}, "O": {"3": 24, "4": 36}, "Zn": {"4": 10, "5": 5}}, "structure_before_relaxing_made_from_the_r2scan_host": {"lattice_angstrom": [[11.193, -0.262, -0.136], [-0.263, 10.803, -0.078], [-0.131, -0.079, 10.673]], "positions_angstrom": {"Ga1": [0.13, 7.38, 0.63], "Ga2": [2.57, 9.74, 6.59], "Ga3": [3.86, 1.04, 4.49], "Ga4": [5.54, 6.13, 0.78], "Ga5": [6.96, 1.76, 7.5], "Ga6": [9.32, 9.32, 11.38], "Ga7": [7.17, 3.53, 2.09], "Ga8": [4.3, 9.15, 3.38], "Ga9": [9.48, 0.46, 6.67], "Ga10": [1.56, 3.1, 3.45], "Ga11": [9.74, 8.74, 3.86], "Ga12": [6.94, 7.1, 3.56], "Ga13": [5.36, 2.3, 10.32], "Ga14": [8.97, 8.47, 6.85], "In15": [2.09, 1.77, 6.79], "In16": [7.76, 2.2, 4.61], "In17": [4.68, 3.79, 7.03], "In18": [1.55, 6.71, 3.29], "In19": [4.29, 6.9, 5.77], "In20": [10.52, 3.91, 1.05], "In21": [4.56, 4.21, 3.6], "In22": [0.8, 10.43, 9.0], "In23": [10.08, 5.67, 8.34], "In24": [3.47, 1.12, 1.37], "In25": [7.38, 5.16, 6.05], "In26": [1.71, 4.87, 6.41], "In27": [4.36, 10.01, 8.98], "In28": [6.05, 9.75, 5.97], "In29": [10.47, 2.58, 8.89], "O30": [6.67, 5.79, 10.16], "O31": [5.87, 8.57, 9.52], "O32": [6.16, 5.68, 4.44], "O33": [0.9, 1.2, 2.87], "O34": [2.98, 0.22, 8.07], "O35": [9.38, 7.53, 10.98], "O36": [10.04, 7.03, 6.79], "O37": [8.85, 4.21, 4.88], "O38": [2.71, 8.86, 9.72], "O39": [5.22, -0.16, 4.45], "O40": [5.42, 5.82, 7.2], "O41": [2.51, 4.77, 2.8], "O42": [8.6, 4.72, 1.95], "O43": [3.66, 4.84, 5.39], "O44": [9.15, 9.92, 8.02], "O45": [8.77, 7.16, 3.83], "O46": [5.62, 4.69, 1.85], "O47": [3.22, 7.77, 4.12], "O48": [0.42, 6.83, 9.6], "O49": [-0.2, 3.56, 3.12], "O50": [3.35, 2.34, 3.22], "O51": [8.77, 1.85, 7.92], "O52": [-0.13, 6.12, 1.99], "O53": [9.45, 4.27, 9.84], "O54": [0.45, 5.91, 4.91], "O55": [8.03, 5.49, 7.95], "O56": [7.86, 10.2, 0.2], "O57": [9.86, 1.55, 5.19], "O58": [4.2, 8.91, 6.79], "O59": [9.37, 9.59, 5.44], "O60": [5.9, 2.95, 8.68], "O61": [3.92, 3.08, 0.32], "O62": [7.15, 2.77, 0.35], "O63": [11.04, 4.04, 7.35], "O64": [5.83, 8.32, 4.36], "O65": [7.58, 0.6, 5.98], "O66": [0.3, 1.29, 7.91], "O67": [6.65, 3.17, 6.26], "O68": [9.58, 9.92, 2.47], "O69": [3.78, 6.37, 0.36], "O70": [10.19, 1.86, 0.18], "O71": [6.25, 0.13, 8.1], "O72": [2.97, 10.47, 2.74], "O73": [1.63, 8.0, 1.54], "O74": [8.46, 1.89, 2.61], "O75": [1.28, 3.08, 5.32], "O76": [-0.26, 9.97, 10.75], "O77": [1.03, 9.05, 7.35], "O78": [1.89, 1.07, 10.51], "O79": [2.33, 6.77, 6.89], "O80": [4.07, 2.02, 6.03], "O81": [2.71, 3.54, 7.93], "O82": [0.37, 8.59, 4.12], "O83": [4.63, 8.82, 1.57], "O84": [7.16, 8.22, 7.02], "O85": [6.14, 2.79, 3.45], "O86": [6.78, 7.31, 1.72], "O87": [5.08, 0.62, 0.07], "O88": [1.14, 3.99, 0.0], "O89": [2.34, 0.1, 5.33], "Zn90": [9.83, 5.36, 3.58], "Zn91": [2.28, 2.82, 9.67], "Zn92": [7.39, 9.79, 8.87], "Zn93": [10.49, 3.36, 5.53], "Zn94": [0.44, 1.03, 1.0], "Zn95": [2.74, 4.76, 0.84], "Zn96": [8.29, 6.26, 0.84], "Zn97": [6.44, 6.92, 8.48], "Zn98": [6.34, 9.05, 0.74], "Zn99": [7.48, 4.16, 9.4], "Zn100": [1.2, 10.24, 3.52], "Zn101": [8.39, 1.27, 0.77], "Zn102": [10.22, 1.29, 3.25], "Zn103": [0.48, 7.66, 5.94], "Zn104": [1.86, 7.53, 8.55], "Se105": [3.21, 8.13, 0.65]}}, "gap_in_hse06_ev": 2.7, "gap_in_r2scan_ev": 1.5, "levels": [{"charges": "+3/+2", "above_valence_edge_in_hse06_ev": 1.91, "below_conduction_edge_in_hse06_ev": 0.79, "above_valence_edge_in_r2scan_ev": 0.71}, {"charges": "+2/+1", "above_valence_edge_in_hse06_ev": 0.17, "below_conduction_edge_in_hse06_ev": 2.53, "above_valence_edge_in_r2scan_ev": -0.48}, {"charges": "+1/0", "above_valence_edge_in_hse06_ev": 3.31, "below_conduction_edge_in_hse06_ev": -0.61, "above_valence_edge_in_r2scan_ev": 2.25, "notes_on_hse06": ["Here it lies above the conduction edge, so charge 0 is at best metastable."]}, {"charges": "+3/+1", "above_valence_edge_in_hse06_ev": 1.04, "below_conduction_edge_in_hse06_ev": 1.66, "above_valence_edge_in_r2scan_ev": 0.11}], "vertical_levels": [{"from_charge": "+2", "to_charge": "+1", "above_valence_edge_in_hse06_ev": 1.83, "below_conduction_edge_in_hse06_ev": 0.87}, {"from_charge": "0", "to_charge": "+1", "above_valence_edge_in_hse06_ev": 0.72, "below_conduction_edge_in_hse06_ev": 1.99}], "u_by_charge_in_hse06_ev": {"+2": -1.75, "+1": 3.14}, "states_in_hse06": [{"charge": "+3", "unpaired_electrons": 0, "lowest_of_the_charges_tried_at_fermi_levels": "below 1.04 eV", "formation_energy_in_r2scan_ev": 3.21, "correction_included_in_hse06_ev": 1.05, "bonds_of_the_added_Se": "O at 1.76, O at 1.79, O at 1.80, O at 1.80, O at 1.84, O at 1.85 Å", "other_minima": [{"uncorrected_energy_over_this_in_hse06_ev": 0.29, "unpaired_electrons": 0}], "unpaired_electrons_tried_in_either_method": [0], "starts": {"HSE06": 3, "r²SCAN": 17}, "largest_force_ev_per_angstrom": 0.022, "relaxed_positions_of_atoms_that_moved_over_0.15_angstrom": {"Ga2": [2.55, 9.58, 6.45], "Ga3": [4.06, 1.12, 4.57], "Ga4": [5.46, 6.41, 0.87], "Ga8": [4.24, 8.89, 3.6], "Ga9": [9.63, 0.45, 6.63], "Ga10": [1.76, 3.12, 3.45], "Ga13": [5.26, 2.45, 10.36], "In18": [1.63, 6.66, 3.41], "In19": [4.22, 6.89, 6.06], "In21": [4.66, 4.33, 3.59], "In22": [0.53, 10.41, 8.82], "In24": [3.27, 1.14, 1.29], "In25": [7.5, 5.07, 6.02], "In27": [4.16, 10.18, 9.07], "In28": [5.98, 9.72, 6.13], "O30": [6.64, 6.06, 10.22], "O31": [4.81, 8.69, 10.67], "O32": [6.39, 5.57, 4.35], "O33": [1.47, 0.9, 2.49], "O34": [2.8, 0.06, 7.99], "O35": [9.44, 7.6, 11.33], "O36": [9.88, 6.94, 6.74], "O38": [2.5, 8.86, 10.02], "O39": [5.14, -0.3, 4.27], "O40": [5.58, 5.78, 7.15], "O44": [9.49, 9.87, 8.06], "O46": [5.62, 4.87, 1.8], "O47": [2.94, 8.0, 4.64], "O48": [0.24, 6.91, 9.63], "O49": [0.03, 3.17, 2.88], "O50": [3.49, 2.29, 3.25], "O51": [8.69, 1.54, 8.03], "O52": [-0.06, 6.08, 2.13], "O54": [0.59, 5.91, 5.04], "O58": [4.21, 8.94, 7.02], "O61": [3.81, 3.2, 0.34], "O64": [5.72, 8.15, 4.68], "O66": [0.2, 1.31, 7.67], "O68": [9.62, 10.12, 2.53], "O69": [3.67, 6.61, 0.12], "O71": [6.23, 0.08, 8.27], "O72": [3.29, 9.76, 1.86], "O73": [1.79, 7.77, 1.5], "O77": [1.05, 8.86, 7.28], "O78": [1.8, 1.13, 10.25], "O79": [2.57, 6.5, 7.32], "O80": [4.23, 1.91, 6.18], "O83": [4.25, 7.59, 2.2], "O84": [7.21, 8.45, 7.5], "O86": [6.8, 7.57, 1.84], "O87": [4.95, 0.77, 0.07], "O88": [1.15, 4.18, 0.0], "O89": [2.48, 0.05, 5.19], "Zn90": [9.7, 5.51, 3.52], "Zn91": [2.2, 2.95, 9.65], "Zn92": [7.72, 10.25, 8.81], "Zn96": [8.22, 6.39, 0.92], "Zn97": [6.66, 6.78, 8.41], "Zn98": [6.51, 9.25, 0.93], "Zn101": [8.36, 1.42, 0.73], "Zn103": [0.32, 7.64, 5.91], "Zn104": [1.84, 7.46, 8.73], "Se105": [3.36, 8.3, 0.81]}}, {"charge": "+2", "unpaired_electrons": 1, "carriers": "on or beside the defect", "formation_energy_in_r2scan_ev": 3.92, "correction_included_in_hse06_ev": 0.66, "bonds_of_the_added_Se": "O at 1.67, O at 1.71, O at 1.73, O at 1.95 Å", "atoms_with_most_spin": [{"atom": "O83", "spin": 0.38, "from_the_added_atom_angstrom": 1.9, "bonds": "Ga at 1.88, Se at 1.95, Zn at 1.97 Å"}, {"atom": "Se105", "spin": 0.24}, {"atom": "O73", "spin": 0.16, "from_the_added_atom_angstrom": 1.7, "bonds": "Se at 1.73, Ga at 1.92, In at 2.22 Å"}], "unpaired_electrons_tried_in_either_method": [1], "starts": {"HSE06": 2, "r²SCAN": 31}, "largest_force_ev_per_angstrom": 0.025, "relaxed_positions_of_atoms_that_moved_over_0.15_angstrom": {"Ga1": [-0.01, 7.22, 0.62], "Ga3": [3.98, 1.15, 4.6], "Ga4": [5.38, 6.1, 0.68], "Ga8": [4.58, 8.95, 3.61], "In19": [4.18, 6.87, 6.01], "In22": [0.54, 10.39, 8.85], "In24": [3.39, 1.27, 1.26], "In26": [1.75, 4.87, 6.56], "O31": [5.71, 8.59, 9.55], "O38": [2.71, 8.97, 10.17], "O44": [9.3, 9.97, 8.0], "O45": [8.8, 7.14, 3.68], "O47": [3.36, 7.66, 4.11], "O50": [3.35, 2.18, 3.19], "O54": [0.67, 5.98, 5.12], "O64": [6.12, 8.38, 4.44], "O69": [3.63, 6.36, 0.17], "O72": [2.4, 10.16, 1.92], "O73": [1.56, 7.83, 1.54], "O79": [2.55, 6.6, 7.39], "O80": [4.14, 2.0, 6.17], "O83": [4.72, 9.31, 1.78], "O84": [7.2, 8.39, 7.25], "O86": [6.55, 7.31, 1.71], "Zn90": [9.7, 5.31, 3.49], "Zn96": [8.14, 6.27, 0.85], "Zn100": [1.09, 10.32, 3.6], "Zn104": [2.38, 6.81, 9.26], "Se105": [2.97, 8.76, 1.14]}}, {"charge": "+1", "unpaired_electrons": 0, "carriers": "on or beside the defect", "lowest_of_the_charges_tried_at_fermi_levels": "above 1.04 eV", "formation_energy_in_r2scan_ev": 3.44, "correction_included_in_hse06_ev": 0.19, "bonds_of_the_added_Se": "O at 1.71, O at 1.73, O at 1.74, O at 2.27 Å", "other_minima": [{"uncorrected_energy_over_this_in_hse06_ev": 0.28, "unpaired_electrons": 0}], "unpaired_electrons_tried_in_either_method": [0, 2], "starts": {"HSE06": 2, "r²SCAN": 39}, "largest_force_ev_per_angstrom": 0.033, "relaxed_positions_of_atoms_that_moved_over_0.15_angstrom": {"Ga3": [3.91, 1.18, 4.67], "Ga4": [5.38, 6.1, 0.61], "In19": [4.19, 6.86, 5.95], "In22": [0.65, 10.37, 8.87], "O32": [6.1, 5.88, 4.5], "O38": [2.95, 8.56, 9.76], "O45": [8.75, 7.19, 3.65], "O54": [0.58, 5.98, 5.02], "O64": [5.99, 8.62, 4.0], "O69": [3.71, 6.02, -0.08], "O72": [2.9, 10.32, 2.66], "O73": [1.82, 7.9, 1.34], "O77": [0.94, 9.12, 7.18], "O79": [2.45, 6.64, 7.24], "O80": [4.12, 2.0, 6.27], "O83": [4.34, 8.62, 1.44], "O84": [7.11, 8.16, 6.82], "O86": [6.61, 7.34, 1.59], "Zn100": [1.17, 10.36, 3.63], "Zn104": [2.45, 6.68, 9.16], "Se105": [2.84, 9.13, 0.73]}}, {"charge": "0", "unpaired_electrons": 1, "carriers": "on or beside the defect", "formation_energy_in_r2scan_ev": 5.69, "bonds_of_the_added_Se": "O at 1.72, O at 1.75, O at 2.29 Å", "atoms_with_most_spin": [{"atom": "Se105", "spin": 0.58}, {"atom": "O83", "spin": 0.13, "from_the_added_atom_angstrom": 2.6, "bonds": "Ga at 1.92, Ga at 1.95, Zn at 2.00 Å"}, {"atom": "O38", "spin": 0.1, "from_the_added_atom_angstrom": 1.8, "bonds": "Se at 1.75, Zn at 2.06, In at 2.44, In at 2.46 Å"}], "unpaired_electrons_tried_in_either_method": [1], "starts": {"HSE06": 1, "r²SCAN": 33}, "largest_force_ev_per_angstrom": 0.036, "relaxed_positions_of_atoms_that_moved_over_0.15_angstrom": {"Ga1": [0.07, 7.27, 0.49], "Ga3": [4.0, 1.04, 4.56], "Ga4": [5.08, 6.49, 0.66], "Ga7": [6.89, 3.99, 1.95], "Ga8": [4.35, 8.93, 3.34], "Ga9": [9.33, 0.38, 6.51], "Ga11": [9.78, 8.55, 3.85], "In16": [7.63, 2.31, 4.44], "In22": [0.68, 10.37, 8.89], "O30": [6.5, 6.01, 10.32], "O31": [5.73, 8.63, 9.58], "O32": [6.36, 5.59, 4.35], "O35": [9.4, 7.5, 10.77], "O37": [8.88, 4.01, 4.98], "O38": [2.43, 8.76, 9.53], "O39": [5.24, -0.25, 4.31], "O44": [9.26, 9.98, 7.9], "O45": [8.89, 6.95, 4.07], "O46": [5.4, 5.14, 1.87], "O48": [0.45, 6.64, 9.53], "O57": [10.27, 1.27, 5.26], "O59": [9.06, 9.45, 5.29], "O62": [7.05, 2.89, 0.43], "O64": [5.8, 8.17, 4.52], "O65": [7.54, 0.7, 5.83], "O66": [0.61, 1.53, 8.23], "O68": [9.78, 9.74, 2.45], "O69": [3.51, 6.13, -0.19], "O72": [3.02, 10.2, 2.58], "O73": [1.63, 8.02, 1.31], "O74": [8.5, 1.51, 2.78], "O77": [0.88, 9.26, 7.11], "O78": [1.95, 0.94, 10.6], "O79": [2.35, 6.73, 7.07], "O83": [4.82, 8.15, 1.66], "O84": [7.17, 8.38, 7.22], "O85": [6.07, 2.96, 3.24], "O86": [7.41, 7.84, 1.97], "O88": [1.04, 3.83, -0.01], "Zn90": [9.88, 5.19, 3.7], "Zn91": [2.17, 2.65, 9.61], "Zn93": [10.49, 3.12, 5.64], "Zn95": [2.65, 4.67, 0.75], "Zn96": [8.2, 6.43, 0.9], "Zn99": [7.38, 4.32, 9.5], "Zn101": [8.3, 1.34, 0.9], "Zn102": [10.2, 0.89, 3.35], "Zn104": [2.34, 6.77, 9.0], "Se105": [2.71, 9.12, 0.57]}}]}